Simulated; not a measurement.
{"formula": "Mg3Ga2Br8", "space_group": "C2/m", "property": "effective masses", "method": {"name": "r²SCAN+rVV10 without spin–orbit coupling or phonons, as the bare bands' conductivity masses, averaged over each edge's carriers at 300 K", "program": "The DFT code and BoltzTraP2 26.3.1", "known_error": "In our tests against HSE06 with spin–orbit coupling, r²SCAN's mean masses were 8% off for the electrons of 12 semiconductors and 13% off for the holes of nine, which were mostly too light."}, "notes": ["A carrier's mass is the harmonic mean over directions.", "The distance to the next band is the least at one k-point, among the states within 0.1 eV of the edge.", "Coordinates of k are in the reciprocal axes of the conventional cell.", "The remaining notes are on the crystal's structure and ground state.", "The gap of a halide in r²SCAN+rVV10 is typically 25 to 35% too narrow, by our tests."], "structure": {"cell": {"a": 15.165, "b": 7.779, "c": 6.785, "beta": 107.68}, "sites": [["Mg", "2a", 0, 0, 0], ["Mg", "4h", 0, 0.2574, 0.5], ["Ga", "4i", 0.2737, 0, 0.8433], ["Br", "4i", 0.1023, 0, 0.4004], ["Br", "4i", 0.3894, 0, 0.5594], ["Br", "8j", 0.1024, 0.2389, 0.8969]], "relaxed_in": "r²SCAN+rVV10", "starting_structure": "a calculated one from the Alexandria database"}, "values": {"electron_mass_mₑ": 0.63, "electron_masses_by_direction_mₑ": {"at 22° from [101]": 0.41, "along b": 0.67, "at 21° from [10−1]": 1.2}, "electron_density_of_states_mass_mₑ": 0.67, "effective_density_of_conduction_states_at_300_K_per_cm3": 1.4e+19, "conduction_bottom_at": "zone-boundary point k = (1, 0, 0)", "distance_to_the_next_conduction_band_eV": 0.35, "hole_mass_mₑ": 1.1, "hole_masses_by_direction_mₑ": {"at 10° from a": 0.6, "at 10° from the normal to the ab plane": 1.6, "along b": 2.0}, "hole_density_of_states_mass_mₑ": 1.8, "effective_density_of_valence_states_at_300_K_per_cm3": 6.3e+19, "valence_top_at": "near k = (1, 0.26, 0)", "distance_to_the_next_valence_band_eV": 0.3}, "ground_state": {"method": "r²SCAN+rVV10", "program": "dft", "energy_above_hull_meV_per_atom": 84, "magnetic_order": "none"}, "run_times": {"this_property": ["r²SCAN+rVV10 single point with band energies, 6 runs (13 atoms, 30 k-points): from 4 s (bands at 44 k-points) to 21 s (bands at 320 k-points) on 16 vCPUs, summing to 81 s.", "r²SCAN+rVV10 single point with band energies (13 atoms, 30 k-points, bands at 1 k-point): 12 s on 4 vCPUs (Intel Xeon).", "BoltzTraP2, band interpolation and Boltzmann transport (13 atoms, 5 bands, 608 irreducible k-points): 14 s on 4 vCPUs (AMD EPYC).", "Together these used 23 vCPU-minutes."]}}